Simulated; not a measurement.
{"property": "capture of carriers at a defect's level", "host": "orthorhombic Si₂N₂O", "formula": "Si2N2O", "space_group": "Cmc2_1", "defect": "O on a site of N", "symbol": "O_N", "level": "(-2/-3)", "series": ["Capture at the levels of O_N in orthorhombic Si₂N₂O", "Capture at the (-2/-3) level of O_N in orthorhombic Si₂N₂O, alone and with a neighbouring defect", "Capture at the (-2/-3) level of defects on a site of N in orthorhombic Si₂N₂O", "Capture at the (-2/-3) level of O on an anion's site, in several hosts"], "method": "Every value is calculated by DFT, and not measured, in our plane-wave PAW DFT code. Each is under its method's name: the screened hybrid HSE06; DD-r²SCAN, which is r²SCAN with a share of 1/ε∞ = 0.311 of unscreened exact exchange; the middle-range hybrid HISS; or plain r²SCAN, whose gap is too narrow. The cell has 160 sites, on r²SCAN's lattice, with one mean-value k-point and smooth cutoffs centred on 510 eV (HSE06 and HISS) and 540 eV (DD-r²SCAN and r²SCAN). Each charge's start came from a search of many sites, shapes and spins in r²SCAN and HSE06, on an earlier build. HSE06 relaxed those starts. To find two states that a downhill path joins, one charge's structure is then given the other charge and relaxed. Each method relaxed both states at those spins, and followed each along the line through the minima, with closed shells kept unpolarised. Lower electronic states were searched for at both minima's structures, and not at the other points. The points take a looser SCF tolerance than the default, which moved a test's energy by under 0.2 meV. Where the carrier leaves its orbital on the defect, the difference of the two curves is extended as a straight line. Levels have Kumagai and Oba's correction (Phys. Rev. B 89, 195205), and count from that method's own band edges. The ions beyond the cell are added, as a second vibration that a point charge displaces, to the relaxation energies, Huang–Rhys factors, light, barriers and cross-sections. Cross-sections follow Alkauskas, Yan and Van de Walle (Phys. Rev. B 90, 075202), on each method's anharmonic curves. All take HSE06's electron–phonon coupling with the bands within 26 meV of the edge, uncorrected for the cell's charge, and a point charge's Sommerfeld factor at HSE06's harmonic mean mass. That analysis is by our own code. There is no spin–orbit coupling, dispersion term, vibrational entropy or narrowing of the gap by vibrations.", "lab_check": {"result": "This kind missed most of the marks that were set before it was compared with measurements. Only its levels passed. The figures are HSE06's, mostly for Si, Ge and GaN, and no gate oxide or silicon nitride was checked.", "levels": "Passed in HSE06 and DD-r²SCAN, and missed in the other two. 55 of 57 were found, and missed by 0.13 eV on average (10% of the gap), and by up to 0.67. DD-r²SCAN's missed by 0.13, HISS's by 0.18 and r²SCAN's by 0.28. Differences within a host missed by 0.14 eV, which is 90% of their mean size, though those over 0.2 eV had the right sign in 93% of pairs. The only three in oxides (Ga₂O₃ and ZnO) were all about 0.4 eV too shallow (34 to 71% of their depth). HSE06's gaps of GaN and AlN are 8% too narrow, and the other hybrids' 5 to 16% too wide. Oxides' gaps may be further off.", "relaxation_energies": "Missed. 20 were too large by 0.17 eV on average (53% of the measured mean), as an offset and not a factor, and the other hybrids' were larger still. In GaN about 0.07 eV of that comes from how the measured ones are defined. Changes within a host were good to 28%, and those over 0.1 eV had the right sign in 96% of pairs. Ten phonon energies were 37% too low, largely as they leave out the ions beyond the cell.", "light": "Missed. All 16 energies were too low, by 0.45 eV on average (17%; DD-r²SCAN's missed by 12% and HISS's by 11%) and by up to 1.3 in ZnO, though changes over 0.2 eV within a host all had the right sign. Ten widths in GaN were within 11% on average, but their order was unreliable.", "cross_sections": "Missed badly. 30 of 44 got a value. The 16 that release under three times their relaxation energy were off by a median factor of 10, and by up to 10⁵. The other 14 were off by a median factor of about 6,000, and by up to 10¹⁰ or more, nearly all too low, as were all 7 at attractive centres.", "barriers": "Missed. The cross-sections' own had a value for only 11, which missed by 0.02 eV on average, or as much as their size. Of the 16 classical barriers on the curves, 8 were under 0.1 eV, and the rest were 0.12 to 2.3 eV. So a high barrier or a small cross-section here doesn't show that the real capture is slow."}, "known_error": "A random sample, of 69 levels of 25 defects, was repeated in HSE06 in a cell about twice as large, at one k-point. In gaps over 2 eV the levels moved by 0.3% of the gap on average, the relaxation energies by 1.5% of their mean and the barriers by 5% of theirs. In narrower gaps those were 1.3%, 7% and 27%, the last mostly in a few cases. Cross-sections typically moved under twofold, but at worst by over 10⁵ (in Ge). By the later, fuller set of those repeats, about one in nine distances between the minima, and one in seven Huang–Rhys factors, moved by 10% or more. Searching 26 crossings in all coordinates changed their barriers by about 20% of their mean, and lowered 5 by over 0.1 eV. In a small cell, VASP's HSE06 repeated 172 sums of the two relaxation energies to 0.3% of their mean in the wider gaps, and to 0.5% in the narrower. In one more it ended in another electronic state, and was 55% higher. A barrier that rests on an extended curve is rough. Searching 61 defects again, with three times the random moves, found a lower state at 7 of their 183 stable charges (4%).", "definitions": "Q is the mass-weighted distance along the straight line from the higher charge's minimum (x = 0) to the lower's (x = 1). A charge's relaxation energy is its energy at the other's structure above its own minimum. Its phonon energy is from the cell's curvature along Q about that minimum, and its Huang–Rhys factor counts the phonons in its relaxation. A barrier on the curves is the least classical energy at which the two states meet, with the carrier at its band's edge. Tunnelling or a crossing off the line can make a real activation energy far lower, and a repulsive centre's field adds to it. Marcus's is (released − λ)²/4λ, for the mean relaxation energy λ, where the two are within twofold. A capture is inverted if it releases more than the final charge's relaxation energy. Light's energies are vertical ones, between the level and that band's edge. They're given where they lie in the gap and both charges keep the carrier on the defect, and don't show that it glows. A width is at half height, for a Gaussian. It takes one vibration along the line for all those in the cell, and so is narrower than they would give wherever soft and stiff ones both take part. A cross-section is for direct capture by many phonons alone, into one final structure, and is the coefficient over √(3kT/m), with the density-of-states mass. It leaves out capture through excited or hydrogen-like states, other vibrations, Auger capture and light, so a real one can be far larger. The carrier is taken to be in its band, though many oxides trap holes by themselves. A host's atom between the sites, with an empty site beside it, has sometimes just swung aside by about 1 Å, with its bonds whole. A small v is a vacancy.", "notes_with_values_in_HSE06_unless_they_name_another_method": ["Some of these results are doubtful; see the notes after them."], "band_gap_eV": {"HSE06": 6.6, "DD-r²SCAN": 8.05, "HISS": 7.43, "r²SCAN": 5.63}, "level_above_valence_band_eV": {"HSE06": 5.97, "DD-r²SCAN": 7.02, "HISS": 6.64, "r²SCAN": 5.32}, "distance_between_the_minima_u½Å": {"HSE06": 4.85, "DD-r²SCAN": 4.94, "HISS": 4.86, "r²SCAN": 4.92}, "longest_move_of_an_atom_Å": {"HSE06": 0.71, "DD-r²SCAN": 0.72, "HISS": 0.7, "r²SCAN": 0.72}, "part_of_each_relaxation_energy_from_ions_beyond_the_cell_eV": 0.24, "states": [{"charge": -2, "net_spin_μB": 1, "structure_in_HSE06": "One O lies between the sites, with 3 Si at 1.75 to 1.88 Å and 1 N at 2.29 Å. A 3-fold site of N is empty, 1.36 Å from the O.", "relaxation_energy_eV": {"HSE06": 1.77, "DD-r²SCAN": 1.89, "HISS": 1.92, "r²SCAN": 1.7}, "phonon_energy_meV": {"HSE06": 48, "DD-r²SCAN": 49, "HISS": 50, "r²SCAN": 47}, "Huang_Rhys_factor": {"HSE06": 34.0, "DD-r²SCAN": 35.0, "HISS": 36.0, "r²SCAN": 33.0}}, {"charge": -3, "net_spin_μB": 0, "structure_in_HSE06": "One O lies between the sites, with 2 Si at 1.73 to 1.76 Å. A 3-fold site of N is empty, 1.88 Å from the O. Of the host's other atoms, these have drawn together: Si–Si from 2.94 to 2.34 Å.", "relaxation_energy_eV": {"HSE06": 1.3, "DD-r²SCAN": 1.41, "HISS": 1.39, "r²SCAN": 1.31}, "phonon_energy_meV": {"HSE06": 27, "DD-r²SCAN": 28, "HISS": 28, "r²SCAN": 27}, "Huang_Rhys_factor": {"HSE06": 41.0, "DD-r²SCAN": 43.0, "HISS": 43.0, "r²SCAN": 41.0}}], "electron_capture": {"reaction": "O_N(-2) + e⁻ → O_N(-3)", "centre": "repulsive", "energy_released_eV": {"HSE06": 0.63, "DD-r²SCAN": 1.02, "HISS": 0.79, "r²SCAN": 0.31}, "barrier_on_the_curves_eV": {"DD-r²SCAN": 0.07}, "Marcus's_barrier_eV": {"HSE06": 0.13, "DD-r²SCAN": 0.06, "HISS": 0.11, "r²SCAN": 0.24}, "absorbed_light_that_frees_the_carrier_eV": {"HSE06": 2.4, "DD-r²SCAN": 2.92, "HISS": 2.71, "r²SCAN": 2.01}, "doubts_on_the_cross_section": "A point charge overstates the repulsion of so heavy or weakly screened a carrier.", "direct_multiphonon_cross_section_at_300_K_cm²": {"HSE06": "under 1e-24", "DD-r²SCAN": 5.3e-23, "HISS": 2e-24, "r²SCAN": "under 1e-24"}, "in_HSE06": {"coupling_eV_per_u½Å": 0.0028, "coupling_taken_at": "O_N(-3)", "Sommerfeld_factor_at_300_K": 8.3e-07}}, "hole_capture": {"reaction": "O_N(-3) + h⁺ → O_N(-2)", "centre": "attractive", "energy_released_eV": {"HSE06": 5.97, "DD-r²SCAN": 7.02, "HISS": 6.64, "r²SCAN": 5.32}, "barrier_rests_on_an_extended_curve_in": "r²SCAN", "barrier_on_the_curves_eV": {"HSE06": "over 2.5", "DD-r²SCAN": "over 2.5", "HISS": "over 2.5", "r²SCAN": "over 2.5"}, "Marcus's_barrier_eV": {"HSE06": "over 2.5", "DD-r²SCAN": "over 2.5", "HISS": "over 2.5", "r²SCAN": 2.41}, "emitted_light_eV": {"HSE06": 4.19, "DD-r²SCAN": 5.13, "HISS": 4.72, "r²SCAN": 3.61}, "its_width_at_0_K_eV": {"HSE06": 0.52, "DD-r²SCAN": 0.53, "HISS": 0.54, "r²SCAN": 0.52}, "doubts_on_the_cross_section": "In HSE06 the capture releases over three times its relaxation energy, where one vibration gives far too little, and other routes usually take over. An attractive centre often captures much faster through its hydrogen-like states.", "direct_multiphonon_cross_section_at_300_K_cm²": {"HSE06": "under 1e-24", "DD-r²SCAN": "under 1e-24", "HISS": "under 1e-24", "r²SCAN": "under 1e-24"}, "in_HSE06": {"coupling_eV_per_u½Å": 0.0072, "coupling_taken_at": "O_N(-2)", "Sommerfeld_factor_at_300_K": 120.0}}, "agreement_between_methods": {"the_level_lies": {"in the gap's upper half": "HSE06, DD-r²SCAN, HISS and r²SCAN"}, "the_lower_barrier_on_the_curves_is": {"the electron's": "HSE06, DD-r²SCAN, HISS and r²SCAN"}, "the_electron's_capture_is": {"not inverted": "HSE06, DD-r²SCAN, HISS and r²SCAN"}, "the_hole's_capture_is": {"inverted": "HSE06, DD-r²SCAN, HISS and r²SCAN"}, "range_of_λ_among_the_hybrids_as_percent_of_its_mean": 8}, "atoms_in_HSE06": {"orbital_that_takes_the_carrier": "By Löwdin's projections at x = 0.5 and one k-point, which can make like atoms differ, it has 24% on Si3 (mostly p), 23% on Si2 (mostly p), 18% on Si1 (mostly p) and 5% on O1 (mostly p), and 1% on the half of the atoms that is furthest from the defect.", "bonds_and_near_distances_that_change_most_Å_from_-2_to_-3": ["Si2–O1 1.754 → 2.642", "Si1–Si3 2.583 → 2.342", "Si2–Si3 2.83 → 3.07", "Si4–N3 1.859 → 2.030", "N2–Si1 1.819 → 1.985", "Si4–O1 1.884 → 1.726", "Si3–N1 1.826 → 1.945"], "columns": "atom | place at x = 0, in Å from the defect's middle | move to x = 1, in Å | moments at x = 0 and 1, in μB | Bader charges likewise", "nearest_atoms": ["O1 | -0.36 0.16 -0.55 | -0.65 -0.24 -0.16 | 0.06 0.00 | -1.70 -1.65", "Si1 | 0.20 -0.09 2.01 | -0.10 -0.07 -0.23 | 0.19 0.00 | 1.95 2.11", "Si2 | 1.10 1.02 -0.12 | 0.14 0.10 0.10 | 0.17 0.00 | 2.82 2.08", "Si3 | -0.09 -1.54 -0.11 | -0.19 0.00 0.04 | 0.24 0.00 | 2.66 2.38", "Si4 | -0.01 0.02 -2.40 | -0.20 -0.02 0.15 | 0.00 0.00 | 3.24 3.24", "O2 | -1.61 0.37 -2.65 | -0.03 0.11 -0.30 | 0.00 0.00 | -1.69 -1.68", "O3 | -1.64 -2.13 0.00 | -0.09 -0.28 0.04 | 0.03 0.00 | -1.69 -1.69", "N1 | 0.92 -2.91 0.56 | -0.01 -0.04 0.00 | 0.05 0.00 | -2.38 -2.37", "N2 | 0.91 1.24 3.03 | 0.01 -0.01 -0.10 | 0.04 0.00 | -2.38 -2.34", "N3 | 0.41 -0.17 -4.20 | 0.04 -0.03 0.04 | 0.00 0.00 | -2.37 -2.34"]}, "curves_in_HSE06": {"columns": "x | Q in u½Å | the cell's energy in eV above its own minimum, of O_N(-2) | of O_N(-3). Brackets mark a point that the curve leaves out, as one charge's electrons are changing their state there or before it, and a dash one that wasn't obtained.", "points": ["-0.44 | -2.13 | 2.679 | 4.390", "-0.36 | -1.72 | 1.460 | 3.083", "-0.26 | -1.25 | 0.626 | 2.129", "-0.20 | -0.96 | 0.328 | 1.745", "0.00 | 0.00 | 0.000 | 1.059", "0.17 | 0.81 | 0.115 | 0.786", "0.33 | 1.62 | 0.349 | 0.574", "0.50 | 2.42 | 0.613 | 0.371", "0.67 | 3.23 | 0.886 | 0.188", "0.83 | 4.04 | 1.181 | 0.053", "1.00 | 4.85 | 1.530 | 0.000", "1.28 | 6.21 | 2.352 | 0.191", "1.49 | 7.21 | 3.221 | 0.632", "1.70 | 8.24 | 4.425 | 1.428", "1.91 | 9.26 | 5.982 | 2.629"]}, "host_crystal": {"primitive_cell_Å": ["0.0000 0.0000 4.8559", "4.4423 2.7505 0.0000", "-4.4423 2.7505 0.0000"], "supercell_matrix": [[-2, 2, 1], [-2, -2, -1], [0, -2, 1]], "nearest_image_Å": 13.5, "means_over_directions_in_r²SCAN": {"optical_permittivity": 3.21, "static_permittivity": 5.98, "mean_longitudinal_optical_phonon_meV": 130}, "masses_of_one_band_and_valley_in_HSE06": {"electron": {"density_of_states": 0.46, "harmonic_mean": 0.46}, "hole": {"density_of_states": 2.3, "harmonic_mean": 2.3}}}, "notes_on_the_results": {"notes_with_values_in_HSE06_unless_they_name_another_method": ["O_N(-2) is never the lowest charge (a negative U), by at least 0.20 eV: -1 and -3 are equal at 6.16 eV from the valence band's edge.", "In HSE06, DD-r²SCAN, HISS and r²SCAN an atom moves by over 0.6 Å, so one straight vibration describes the change only roughly."]}, "run_times": ["HSE06 relaxation and search for lower electronic states in our DFT code, 3 runs (160 atoms): 18 to 23 s each on one H100.", "HSE06 in our DFT code: both charges' relaxations, the points of both curves, and the searches for lower electronic states (160 atoms): 142 s on one H100.", "HSE06 relaxation of the perfect supercell, and band edges in the primitive cell, in our DFT code (160 atoms): 15 s on one H200.", "HSE06 electron–phonon couplings with the band edges in our DFT code (160 atoms): 114 s on one H100.", "DD-r²SCAN in our DFT code: both charges' relaxations, the points of both curves, and the searches for lower electronic states (160 atoms): 225 s on one H100.", "DD-r²SCAN relaxation of the perfect supercell, and band edges in the primitive cell, in our DFT code (160 atoms): 26 s on one H200.", "HISS in our DFT code: both charges' relaxations, the points of both curves, and the searches for lower electronic states (160 atoms): 195 s on one H100.", "HISS relaxation of the perfect supercell, and band edges in the primitive cell, in our DFT code (160 atoms): 36 s on one H200.", "r²SCAN in our DFT code: both charges' relaxations, the points of both curves, and the searches for lower electronic states (160 atoms): 745 s on 32 vCPUs (AMD EPYC 9755).", "r²SCAN relaxation of the perfect supercell, and band edges in the primitive cell, in our DFT code (160 atoms): 18 s on 32 vCPUs (AMD EPYC)."]}